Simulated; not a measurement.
{"formula": "Ti8C3O3N", "space_group": "R-3m", "property": "optical response and colour of a metal", "method": {"name": "r²SCAN", "program": "dft", "known_error": "In our tests on 21 metals, its reflectance near 633 nm missed the measured one by 4 percentage points in the median, but by 19 to 28 in copper, TiN and AuAl₂, and in an earlier test by 38 in VN."}, "notes": ["The spectrum is that of independent particles, without local fields or spin–orbit coupling. The free electrons' damping isn't calculated, but taken as 0.1 eV. The transitions between bands are smeared by 0.1 eV, and their lifetimes, which would smooth peaks and dips, are left out.", "A reflectance is a flat surface's at normal incidence, and the colour is that of its mirror reflection in daylight. They and ε are means over polarisations. The film is free-standing and has that mean ε, and the sunlight is AM1.5G. The sphere is far smaller than the wavelength, and a value for a range is a mean over photon energy.", "The lowest plasmon is taken as the first energy at which ε₁ rises through zero with an ε₂ under 2, or under 5 if that zero is sharp. The strongest peak of energy loss can lie far higher. Over 8 eV ε₁ often grazes zero, so the plasmon can be many eV wide, and another zero could have counted. Its energy hasn't been tested against measurement."], "structure": {"cell": {"a": 6.067, "c": 14.794}, "sites": [["Ti", "6c", 0, 0, 0.2415], ["Ti", "18h", 0.1656, 0.8344, 0.5779], ["C", "9d", 0.5, 0, 0.5], ["O", "9e", 0.5, 0, 0], ["N", "3b", 0, 0, 0.5]], "relaxed_in": "r²SCAN", "starting_structure": "a calculated one from the Alexandria database"}, "values": {"unscreened_plasma_energy_of_free_electrons_eV": 3.3, "least_unscreened_plasma_energy_over_polarisations_eV": 2.63, "polarisation_of_plasmon_and_onset": "across c", "lowest_plasmon_eV": 11.66, "interband_onset_eV": null, "reflectance_percent": {"450 nm": 46, "550 nm": 56, "633 nm": 58, "650 nm": 59}, "permittivity_at_633_nm": {"ε1": -4.2, "ε2": 14}, "interband_ε2": {"0.5 eV": 94, "0.75 eV": 41, "1 eV": 32, "1.25 eV": 23, "1.5 eV": 19, "2 eV": 13, "3 eV": 6.1, "5 eV": 7.1}, "plasmonic_quality_−ε1/ε2_at_633_nm": 0.31, "colour_CIELAB": {"L*": 79, "a*": -3, "b*": 10, "C*": 10}, "sunlight_absorbed_by_an_opaque_piece_percent": 40, "daylight_through_a_10_nm_film_percent": 33, "width_of_hyperbolic_range_eV": 0.0, "absorption_of_a_small_sphere_in_water_um2_per_um3": {"400 to 700 nm": 28, "700 to 1350 nm": 5.3}, "mean_interband_ε2_from_800_to_2500_nm": 36}, "ground_state": {"method": "r²SCAN", "program": "dft", "energy_above_hull_meV_per_atom": 25, "magnetic_order": "none"}, "notes_on_the_results": {"notes": ["The free electrons' plasma energy is 3.30 eV (3.6 across c and 2.6 along c). The plasmon is given for light polarised across c, where the crystal conducts best. That polarisation's ε₁ first rises through zero at 3.00 eV, but with an ε₂ of 5.3 that is too damped to count as a plasmon. The lowest zero that is sharp, or has little loss, is the plasmon at 11.66 eV.", "Up to 8 eV, the mean ε₂ of the transitions between bands has a local peak of 10 at 5.9 eV. For light polarised across c, the ε₂ of the transitions between bands is already over 1 at 0.3 eV, the lowest energy that is looked at, so no onset is given. A clear window, in which it stays under 1 just above the plasmon, is looked for only where the plasmon lies under 5 eV.", "At 633 nm, by axis, ε is −7.9 + 11i across c and 3.3 + 18i along c. Depending on the polarisation, it reflects 62% across c and 49% along c, a contrast of 13 points.", "Between 0.5 and 5 eV, a small sphere of it in water absorbs with its most prominent peak at 2.89 eV, where its cross-section for each volume is 43 μm² per μm³ and ε is −0.91 + 5.5i for the polarisation that absorbs most. The sphere's plasmon needs ε₁ near −3.5 and a small ε₂.", "From 0.80 eV to 2.31 eV, ε₁ is negative for one polarisation and positive for another, and that is the widest of several such stretches. But to count as hyperbolic it has to be larger in size than ε₂ in both, and no such range is 0.05 eV wide. Within that stretch it comes nearest at 1.40 eV, where ε is −18 + 20i across c and 8.2 + 22i along c."]}, "run_times": {"this_property": ["r²SCAN single point with independent-particle optics (15 atoms, 7×7×7 k-mesh, 160 bands, k·p interpolation between the k-points): 1.7 min on 4 vCPUs (AMD EPYC)."]}}